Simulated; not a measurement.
{"formula": "KZnAsSe3", "space_group": "P2_1/m", "property": "Bader charges", "method": {"name": "r²SCAN+rVV10, with Bader's analysis of the density", "program": "our DFT code", "known_error": "In our tests on over 100 crystals, our DFT code's and VASP's mean charges of an element differed by 0.01 e in the median, and by about 0.3 e at most, in perchlorates, where our DFT code's match a calculation with all the electrons."}, "notes": ["Sites are numbered by element in the order of the structure's list, and are given only where an element's atoms differ by 0.05 e or more.", "A Bader charge is not an oxidation state: in a salt it's usually smaller, and in an alloy it also counts how the atoms share the space.", "Our own script averages the atoms' charges, and gives any maximum of the density on a bond between two like atoms of a non-metal or metalloid to those atoms.", "The remaining notes are on the crystal's structure and ground state.", "The gap in r²SCAN+rVV10 is typically 20 to 30% too narrow, by our tests."], "values": {"mean_charges_e": {"K": 0.82, "Zn": 0.77, "As": 0.68, "Se": -0.76}, "charges_of_unlike_sites_e": {"Se1": -0.73, "Se2": -0.59, "Se3": -0.94}, "mean_basin_volumes_Å3": {"K": 21.4, "Zn": 13.8, "As": 17.9, "Se": 33.7}}, "structure": {"cell": {"a": 8.821, "b": 3.965, "c": 9.517, "beta": 107.24}, "sites": [["K", "2e", 0.2011, 0.25, 0.2447], ["Zn", "2e", 0.0895, 0.25, 0.6112], ["As", "2e", 0.6647, 0.25, 0.1166], ["Se", "2e", 0.1282, 0.25, 0.8776], ["Se", "2e", 0.5465, 0.25, 0.853], ["Se", "2e", 0.7953, 0.25, 0.4725]], "relaxed_in": "r²SCAN+rVV10", "starting_structure": "a calculated one from the Alexandria database"}, "ground_state": {"method": "r²SCAN+rVV10", "program": "our DFT code", "energy_above_hull_meV_per_atom": 43, "magnetic_order": "none"}, "notes_on_the_results": {"notes": ["The basins leave out 3% of the cell, where the density is under 0.001 electrons per bohr³."]}, "run_times": {"this_property": ["Our DFT code, r²SCAN+rVV10 single point with Bader charges (12 atoms, 120 k-points): 20 s on 16 vCPUs (Intel Xeon)."]}}